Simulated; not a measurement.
{"material": "amorphous Sb₂₁Se₇₉", "family": "selector and phase-change alloys", "design": {"base": "Se", "second": "Sb", "second_percent": 21, "third": null, "third_percent": 0, "fourth": null, "fourth_percent": 0}, "nominal_atomic_percent": {"Sb": 21.0, "Se": 79.0}, "method": "One cell of this glass. A learned potential (a NEP) made a melt of about 100 atoms at 1400 K. The DFT code then cooled it on r²SCAN+rVV10's own forces, from 1200 to 300 K at 14 K/ps under 0.3 GPa, at Γ, with large-core PAW datasets, a cutoff of 300 eV, a smearing of 0.15 eV, steps of 10 fs and a loose convergence of the electrons. It then relaxed the atoms and the volume at 0 K, with its usual datasets. One cell's values scatter about the glass's. The load was chosen to bring six trial glasses near their measured densities when a learned potential cooled them. So fast a quench leaves more disorder than a real glass has, and the composition may really crystallise or unmix. The DFT code calculated the cells in r²SCAN+rVV10 at Γ, without spin. A cell counts as relaxed if no force is over 0.15 eV/Å. A learned potential proposes how the ions follow a strain or a field, and directions in which it slides are pinned. That can leave one cell's modulus a fifth too high. The moduli are Voigt's averages, an upper bound. Neighbours are counted within 0.4 Å of the sum of their covalent radii but not across four-membered rings, and their means are over the atoms. The mean bond length averages each kind of bond's median. The formation energy is from the elements' crystals, in the same build and at the same cutoff but on their own k-meshes, with no correction. The electrons' responses are plain r²SCAN's. ε∞ and the Born charges are by perturbation theory, on a shifted 2×2×2 mesh. The spectrum is the DFT code's, of independent electrons on a 2×2×2 mesh, with the empty bands raised by HSE06's shift. Tauc's line is fitted where α is 100,000 to 400,000 per cm. The index is at 1550 nm, from that spectrum alone. The index leaves out the defects' absorption, below the Tauc gap or under 0.25 eV in r²SCAN. From that cut up to the foot of the range of Tauc's fit, or to 0.2 eV above the cut if that is higher, ε₂ is capped by a curve of Tauc's form, (1 − cut/E)², which is scaled to meet the spectrum there, so that ε₂ falls to zero with no step. That shape is a choice. The cut, and the share of ε₂ that the cap keeps, are the whole glass's. A nearly gapless cell's index can be a fifth from the others'.", "check_against_measurements": "None of these values has been checked against measurements.", "atoms_in_the_cell": {"Sb": 20, "Se": 77}, "density_g_per_cm3": 4.573, "youngs_modulus_gpa": null, "mean_coordination": 2.227, "mean_bond_length_angstrom": 2.501, "formation_energy_ev_per_atom": -0.047, "static_dielectric_constant": 11.82, "refractive_index": 2.821, "tauc_gap_ev": null, "bulk_modulus_gpa": null, "shear_modulus_gpa": null, "electronic_dielectric_constant": 8.134, "hse06_gap_between_levels_at_gamma_ev": 1.694, "failures": [], "structure_relaxed_by_dft": {"cubic_cell_side_angstrom": 14.569, "positions_angstrom": {"Sb": [[9.665, 11.307, 13.251], [8.774, 2.745, 5.013], [6.226, 13.854, 0.758], [12.125, 1.317, 5.929], [1.39, 6.223, 7.043], [9.313, 11.042, 9.083], [7.787, 0.993, 9.551], [7.228, 6.323, 12.168], [10.831, 7.811, 8.717], [12.382, 8.643, 14.282], [9.993, 4.213, 8.542], [1.198, 1.771, 3.69], [5.22, 2.008, 12.674], [8.518, 12.688, 4.201], [4.572, 10.359, 0.357], [11.036, 5.073, 1.264], [1.649, 2.37, 7.987], [6.423, 4.752, 1.056], [10.539, 2.297, 13.053], [14.277, 1.558, 0.136]], "Se": [[6.657, 0.762, 2.911], [7.075, 8.918, 11.708], [0.861, 7.294, 12.469], [10.216, 14.067, 2.823], [4.277, 12.107, 13.02], [4.824, 12.222, 2.194], [10.594, 11.549, 5.308], [1.303, 6.265, 3.512], [14.121, 7.256, 2.281], [11.725, 1.806, 0.724], [6.242, 7.517, 4.23], [3.999, 0.831, 5.215], [13.359, 6.434, 13.243], [0.805, 4.614, 8.981], [6.908, 12.183, 9.148], [3.201, 0.148, 10.806], [6.932, 0.204, 11.876], [0.75, 3.369, 1.68], [3.092, 13.221, 5.205], [1.182, 13.972, 11.835], [14.088, 12.655, 3.377], [4.787, 5.534, 11.413], [6.542, 6.609, 8.694], [8.41, 6.012, 7.386], [1.093, 11.893, 14.549], [6.123, 0.706, 6.26], [9.351, 0.703, 6.399], [3.625, 4.971, 13.359], [13.046, 8.625, 3.85], [6.201, 5.181, 4.497], [10.364, 11.017, 1.199], [14.437, 2.991, 5.508], [14.303, 3.268, 12.779], [2.075, 12.962, 7.321], [2.551, 8.118, 4.24], [2.847, 4.401, 5.695], [3.057, 9.56, 7.755], [10.505, 7.615, 1.174], [11.553, 13.005, 12.631], [7.311, 3.188, 13.797], [8.886, 1.463, 2.54], [2.066, 9.877, 0.808], [5.484, 1.536, 8.425], [12.055, 6.546, 6.784], [14.467, 9.37, 8.066], [11.233, 3.408, 4.679], [2.583, 7.015, 14.029], [6.683, 8.86, 9.343], [8.399, 3.399, 10.409], [14.186, 0.911, 8.823], [6.715, 7.083, 14.567], [10.373, 13.912, 10.787], [8.159, 11.066, 2.088], [0.577, 12.28, 10.342], [1.558, 10.368, 11.35], [5.819, 12.006, 7.058], [5.058, 4.606, 6.435], [9.416, 10.02, 6.662], [11.41, 5.689, 10.107], [2.75, 2.41, 10.424], [12.322, 2.279, 8.347], [10.447, 4.894, 13.341], [13.634, 0.377, 3.121], [12.699, 2.063, 11.601], [14.321, 12.906, 6.922], [10.984, 12.991, 8.699], [4.445, 8.009, 2.819], [13.96, 10.668, 6.181], [8.696, 4.767, 2.451], [11.267, 7.364, 4.712], [10.699, 9.116, 12.334], [3.087, 7.385, 8.648], [4.183, 0.72, 0.11], [12.727, 9.42, 9.655], [5.166, 9.805, 6.596], [3.861, 10.631, 11.203], [13.689, 11.84, 1.204]]}}, "notes_on_the_results": {"why_null": "Values of tauc_gap_ev that aren't known to be sound are left out. Values of youngs_modulus_gpa, bulk_modulus_gpa and shear_modulus_gpa that aren't known to be sound are left out."}, "run_times": ["melt and quench on a learned NEP in LAMMPS, and an anneal on PET-MAD-S 1.6, of which only 4 hot melts are used here, 6 runs (97 to 104 atoms): 848 to 948 s each on 4 vCPUs (AMD EPYC).", "r²SCAN+rVV10 dynamics in the DFT code, for one of a quench's four stages, 16 runs (97 to 104 atoms): 2,321 to 7,985 s each on 16 vCPUs (AMD EPYC, Intel Xeon).", "r²SCAN+rVV10 relaxation, 4 runs (97 to 104 atoms): 176 to 842 s each on 8 vCPUs (Intel Xeon).", "r²SCAN+rVV10 elastic constants in the DFT code, with the ions' moves proposed by the learned potential PET-MAD-S 1.6, 4 runs (97 to 104 atoms): 171 to 510 s each on 16 vCPUs (AMD EPYC, Intel Xeon).", "r²SCAN optical spectrum and HSE06 levels in the DFT code, 4 runs (97 to 104 atoms): 176 to 381 s each on 16 vCPUs (Intel Xeon).", "r²SCAN response to a field in the DFT code, 4 runs (97 to 104 atoms): 479 to 2,306 s each on 16 vCPUs (Intel Xeon).", "r²SCAN+rVV10 force constants in the DFT code, along moves proposed by the learned potential PET-MAD-S 1.6, 4 runs (97 to 104 atoms): 194 to 1,966 s each on 16 vCPUs (AMD EPYC, Intel Xeon)."]}